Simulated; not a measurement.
{"formula": "Zr2Ge", "space_group": "Pnma", "property": "magnetic ground state among collinear orders", "method": {"name": "r²SCAN", "program": "dft", "known_error": "On metals with no moment on V to Ni or in an f shell in our tests, it told rightly whether a magnet has a net moment or is an antiferromagnet in 4 of 7, gave moments to 7 of 18 that have no magnetic order, and made weak magnets' moments several times too large. Its competing phases and elements may have used any of our builds. Put on one zero, their energies agreed within 0.13 meV per atom in nine of ten, but about one magnetic run in fifty ended in another state."}, "notes": ["The moments are spins alone, and a site's is that within a sphere whose radius is about 0.4 of its atom's shortest bond.", "A label such as Zr1 counts that element's sites, in the structure's order."], "caution": "Some of these results are doubtful; see the notes after them.", "structure": {"cell": {"a": 7.226, "b": 3.862, "c": 8.785}, "sites": [["Zr", "4c", 0.0428, 0.25, 0.1643], ["Zr", "4c", 0.1342, 0.25, 0.5622], ["Ge", "4c", 0.2444, 0.25, 0.8614]], "relaxed_in": "r²SCAN", "starting_structure": "a calculated one from the Alexandria database"}, "values": {"magnetic_order": "ferromagnetic", "kind_of_order_is_decided_in_this_method": false, "net_moment_μB_per_formula_unit": 0.69, "magnetisation_T": 0.13, "site_moments_μB": {"Zr1": 0.04, "Zr2": 0.35}, "spin_polarisation_at_fermi_level_percent": -15, "list_of_orders": [{"order": "parallel spins", "energy_meV_per_magnetic_atom": 0}, {"order": "spins opposed in none of the Zr2–Zr2 pairs at 2.95 Å, all at 4.89 Å and all at 6.57 Å", "energy_meV_per_magnetic_atom": 2.1}, {"order": "spins opposed in none of the Zr2–Zr2 pairs at 2.95 Å, half at 4.89 Å and half at 6.57 Å", "energy_meV_per_magnetic_atom": 6.2}, {"order": "spins opposed in half of the Zr2–Zr2 pairs at 2.95 Å, none at 4.89 Å and none at 6.57 Å (0.2 μB on Zr)", "energy_meV_per_magnetic_atom": 10.9}]}, "ground_state": {"method": "r²SCAN", "program": "dft", "energy_above_hull_meV_per_atom": 89}, "notes_on_the_results": {"notes": ["By their coarse meshes of k-points, the list's energies can be several meV off.", "The polarisation is averaged over about 0.1 eV, and is negative since it favours the minority spin.", "The crystal lies 89 meV per atom above another structure of this formula, one built by analogy with a form of Hf₂Ge, in space group I4/mcm.", "The magnetic order is undecided, since the lowest states are too close to rank with confidence. One of them has opposed spins and no net moment, and the values are for another. DFT often gives a metal weak moments that the real one lacks, so this one's may not be real.", "This is the lowest state found from 14 collinear starts. The list's distances and energies, per magnetic atom, are from rougher runs with fewer k-points, on the structure relaxed from parallel spins. With the two compared states relaxed and with the full k-points, the best other state lies 2.0 meV per magnetic atom higher. The list leaves out further states, from +11.3 up. The atoms that count as magnetic here are half of the Zr."]}}